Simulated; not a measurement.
{"formula": "Ba3CaGe2", "space_group": "Ibam", "property": "spin–orbit splittings at the band edges", "method": {"name": "r²SCAN with spin–orbit coupling", "program": "dft", "known_error": "In our tests on 11 semiconductors with no atom heavier than tellurium, r²SCAN's split-off energies were typically 5% under the measured ones (in Carrier and Wei, arXiv:cond-mat/0403409), while its gaps are usually too narrow, and its spin splittings have had only one test against measurement (Sakano et al., arXiv:1205.3005)."}, "notes": ["The bands, and so the gap, were made self-consistent with spin–orbit coupling, with no atom moved.", "The crystal has an inversion, which with time reversal keeps every level twofold, so no band's spins are split."], "caution": "The crystal's structure or ground state is in some doubt; see the notes after the results.", "values": {"r²SCAN_gap_without_the_coupling_eV": 0.17, "r²SCAN_gap_with_the_coupling_eV": 0.16, "valence_top_at": "Γ", "conduction_bottom_at": "Γ", "valence_spin_splitting_meV": 0, "valence_spin_splitting_coefficient_α_eV_Å": 0, "conduction_spin_splitting_meV": 0, "conduction_spin_splitting_coefficient_α_eV_Å": 0}, "structure": {"cell": {"a": 7.748, "b": 16.053, "c": 7.319}, "sites": [["Ba", "4a", 0, 0, 0.25], ["Ba", "8j", 0.2017, 0.3126, 0], ["Ca", "4b", 0.5, 0, 0.25], ["Ge", "8j", 0.2223, 0.6128, 0]], "relaxed_in": "r²SCAN", "starting_structure": "a calculated one from the Alexandria database"}, "ground_state": {"method": "r²SCAN", "program": "dft", "energy_above_hull_meV_per_atom": 43, "magnetic_order": "none"}, "notes_on_the_results": {"notes": ["Without the coupling, neither edge is a threefold level that lies clear of the other bands, so no split-off energy is given.", "The remaining notes are on the crystal's structure and ground state.", "In r²SCAN, a gap as narrow as this crystal's is often half the real one, or less."]}, "run_times": {"this_property": ["r²SCAN+SOC single point with band energies (12 atoms, 32 k-points, with a search for the band edges over many further k-points): 28 s on 16 vCPUs (AMD EPYC)."]}}